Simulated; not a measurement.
{"formula": "LiCuVO4", "space_group": "Imma", "property": "relaxed structure and formation energy", "method": {"name": "r²SCAN", "program": "dft", "known_error": "On oxides and halides in our tests, it missed measured formation enthalpies by 0.07 eV per atom and volumes by 1% on average. Its competing phases and elements may have used any of our builds. Put on one zero, their energies agreed within 0.13 meV per atom in nine of ten, but about one magnetic run in fifty ended in another state."}, "notes": ["A learned potential took the relaxation's first steps, and DFT finished it. No distortion of lower symmetry was looked for, except any that an order of spins or orbitals brings, so the crystal may be unstable against one.", "The hull is built from a list of measured and predicted phases of these elements, in the same method. Most of those were relaxed by a learned potential and then loosely by DFT, which in a few left the potential's cell as it was.", "In our tests the cohesive energies of 22 transition metals missed by 0.4 eV per atom on average, and a compound carries its elements' errors in proportion.", "A label such as O1 counts that element's sites, in the structure's order.", "The formation energy is relative to bcc Li, fcc Cu, bcc V and O₂ molecules.", "Its gap is called direct or indirect in the zone of the magnetic cell, which is twice as large as the crystal's primitive cell and folds its bands.", "r²SCAN can choose the wrong magnetic order, or give one to a crystal that really has none."], "caution": "Some of these results are doubtful; see the notes after them.", "structure": {"cell": {"a": 5.638, "b": 5.739, "c": 8.764}, "sites": [["Li", "4c", 0.25, 0.25, 0.25], ["Cu", "4a", 0, 0, 0], ["V", "4e", 0, 0.25, 0.6164], ["O", "8h", 0, 0.0137, 0.7269], ["O", "8i", 0.2366, 0.25, -0.001]], "relaxed_in": "r²SCAN", "before_relaxation": {"source": "a measured one from the Crystallography Open Database", "space_group": "Imma", "cell": {"a": 5.662, "b": 5.809, "c": 8.758}, "sites": [["Li", "4c", 0.25, 0.25, 0.25], ["Cu", "4a", 0, 0, 0], ["V", "4e", 0, 0.25, 0.614], ["O", "8h", 0, 0.0164, 0.7252], ["O", "8i", 0.2352, 0.25, 0.0007]]}}, "values": {"formation_energy_eV_per_atom": -2.03, "energy_above_hull_meV_per_atom": 5, "cohesive_energy_eV_per_atom": 5.1, "band_gap_eV": 1.08, "gap_is_direct": true, "least_direct_gap_eV": 1.08, "density_g_per_cm3": 4.34, "volume_Å3_per_atom": 10.13, "magnetic_order": "antiferromagnetic", "kind_of_order_is_decided_in_this_method": true, "net_moment_μB_per_formula_unit": 0.0, "dimensions_of_bonding": 3, "is_polar": false, "nearest_neighbours_Å": {"V–O": 1.67, "Cu–O": 1.96, "Li–O": 2.08}, "neighbours": {"Li": "6 O (4 at 2.08 and 2 at 2.20 Å) [LiO₆ octahedron, angles 86 to 94°]", "Cu": "6 O (4 at 1.96 and 2 at 2.39 Å) [CuO₆ octahedron, uneven bonds, angles 86 to 94°]", "V": "4 O (2 at 1.67 and 2 at 1.80 Å) [VO₄ tetrahedron]", "O1": "1 V at 1.67 Å, 2 Li at 2.08 Å and 1 Cu at 2.39 Å", "O2": "1 V at 1.80 Å, 2 Cu at 1.96 Å and 1 Li at 2.20 Å"}, "shortest_distances_of_other_pairs_Å": {"Li–Li": 2.82, "Cu–Cu": 2.87, "Li–Cu": 2.97, "Cu–V": 3.32, "Li–V": 3.4, "V–V": 3.52}, "lowest_mixture_of_other_formulas": [{"formula": "Cu2V2O7", "space_group": "C2/c", "share_of_atoms": 0.524, "formation_energy_eV_per_atom": -1.888, "structure_is_from": "the Materials Project"}, {"formula": "Li3VO4", "space_group": "Pmn2_1", "share_of_atoms": 0.381, "formation_energy_eV_per_atom": -2.554, "structure_is_from": "the Materials Project"}, {"formula": "CuO", "space_group": "C2/c", "share_of_atoms": 0.095, "formation_energy_eV_per_atom": -0.771, "structure_is_from": "the Materials Project"}], "energy_above_that_mixture_meV_per_atom": 5}, "measured": ["Measured at an unlisted temperature: a = 5.662 Å, b = 5.809 Å and c = 8.758 Å (Acta Crystallographica C 45, 1205, 1989; COD 1000251). The relaxed volume is 1.6% smaller. In the measured cell, the relaxed fractional coordinates put every atom within 0.03 Å of its measured place.", "The measured magnetic order of its Cu atoms is antiferromagnetic, in an incommensurate planar spiral, by neutron diffraction, at low temperature (quoted by Büttgen et al., arXiv:0912.4376, 2009).", "The measured ordered moment of its Cu atoms is 0.31 μB, by neutron diffraction, on a single crystal (quoted by Büttgen et al., arXiv:cond-mat/0701083, 2007).", "The measured Néel temperature of its Cu atoms is about 2.3 K, by magnetic susceptibility, on a single crystal (Krug von Nidda et al., arXiv:cond-mat/0201403, 2002).", "The measured direction of the moments is in the plane perpendicular to the 8.76 Å axis, the moments forming a planar spiral, at 0.6 K, by nuclear magnetic resonance, on a single crystal (Büttgen et al., arXiv:cond-mat/0701083, 2007).", "The measured static permittivity is about 7.4, along a, at 2 K and below, from quasi-static polarisation loops, on a single crystal (Grams et al., Scientific Reports, 2019). In this crystal's measurements, a, b and c should be those of about 5.66, 5.81 and 8.76 Å. They haven't been renamed to suit the calculated cell, which may name its axes otherwise, as may the papers.", "The measured spontaneous polarisation is about 0.003 μC/cm², along a, in the spin-spiral phase, below 2.5 K, by pyrocurrent measurement, on a single crystal (Ruff et al., arXiv:1812.07822, 2018). In this crystal's measurements, a, b and c should be those of about 5.66, 5.81 and 8.76 Å. They haven't been renamed to suit the calculated cell, which may name its axes otherwise, as may the papers.", "A real order can be non-collinear, or repeat over a longer distance than any of the few arrangements that are calculated.", "An ordered moment that is measured by neutrons includes the orbital part, and in an antiferromagnet is lowered by zero-point fluctuations of the spins, while a calculated one is the spin within a sphere.", "Measured: optical gap 2.15 eV (single crystal, along b, ellipsometry on cooling).", "Measured: saturation moment per atom 0.1643 μB (single crystal, in a saturating field, along c, 1.3 K, pulsed-field magnetisation).", "Measured: volume 10.26 Å³/atom (diffraction).", "Measured: volume 10.29 Å³/atom (diffraction)."], "notes_on_the_results": {"notes": ["Through its 6 O, Li shares edges with 2 Li and 4 Cu, and corners with 6 V. Through its 6 O, Cu shares edges with 4 Li and 2 Cu, and corners with 6 V. Through its 4 O, V shares corners with 6 Li and 6 Cu.", "Learned potentials relaxed some other structures of this formula and put them higher, and DFT didn't calculate them, so one may still be lower. Of those with another symmetry than this one, the nearest is in space group Cmcm, and is estimated to lie about 20 meV per atom higher.", "The relaxed crystal is itself among the listed phases, one from the Materials Project, and the Materials Project or the COD lists a sample in its space group.", "Without a U, the gap in r²SCAN of a compound with moments on an open d shell can be several times too narrow."]}, "run_times": {"relaxation_and_ground_state": ["r²SCAN single point, 5 runs (14 atoms): from 8 s (5×5×5 k-mesh, light settings) to 12 s (5×5×5 k-mesh, spin-polarised, light settings) on 4 vCPUs (AMD EPYC), summing to 52 s.", "r²SCAN single point, 11 runs (spin-polarised): from 10 s (28 atoms, 64 k-points, light settings) to 32 s (28 atoms, 192 k-points) on 16 vCPUs, summing to 2.8 min.", "r²SCAN relaxation (14 atoms, 5×5×5 k-mesh, spin-polarised, 7 steps): 13 s on 16 vCPUs (AMD EPYC).", "r²SCAN single point with band energies, 2 runs (28 atoms, 192 k-points, spin-polarised): 34 s (bands at 25 k-points) and 53 s (bands at 80 k-points) on 16 vCPUs (AMD EPYC).", "Together these used 74 vCPU-minutes."]}}